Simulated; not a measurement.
{"formula": "Y2Ni4Al3", "space_group": "Cmce", "property": "Bader charges", "method": {"name": "r²SCAN, with Bader's analysis of the density", "program": "our DFT code", "known_error": "In our tests on over 100 crystals, our DFT code's and VASP's mean charges of an element differed by 0.01 e in the median, and by about 0.3 e at most, in perchlorates, where our DFT code's match a calculation with all the electrons."}, "notes": ["Sites are numbered by element in the order of the structure's list, and are given only where an element's atoms differ by 0.05 e or more.", "A Bader charge is not an oxidation state: in a salt it's usually smaller, and in an alloy it also counts how the atoms share the space.", "Our own script averages the atoms' charges, and gives any maximum of the density on a bond between two like atoms of a non-metal or metalloid to those atoms.", "Electrons between the atoms, as in an electride, count as an atom's unless the density has a maximum there."], "structure": {"cell": {"a": 5.408, "b": 15.11, "c": 6.906}, "sites": [["Y", "8f", 0, 0.1048, 0.4151], ["Ni", "8e", 0.25, 0.4285, 0.25], ["Ni", "8f", 0, 0.1717, 0.0103], ["Al", "4a", 0, 0, 0], ["Al", "8e", 0.25, 0.2663, 0.25]], "relaxed_in": "r²SCAN", "starting_structure": "a calculated one from the Alexandria database"}, "values": {"mean_charges_e": {"Y": 1.6, "Ni": -1.71, "Al": 1.21}, "charges_of_unlike_sites_e": {"Ni1": -1.46, "Ni2": -1.96, "Al1": 1.17, "Al2": 1.24}, "mean_basin_volumes_Å3": {"Y": 14.9, "Ni": 20.4, "Al": 9.9}}, "ground_state": {"method": "r²SCAN", "program": "our DFT code", "energy_above_hull_meV_per_atom": 51, "magnetic_order": "none"}, "run_times": {"this_property": ["Our DFT code, r²SCAN single point with Bader charges (18 atoms, 320 k-points): 30 s on 16 vCPUs (AMD EPYC)."]}}